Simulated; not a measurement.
{"formula": "MnF2", "space_group": "P4_2/mnm", "property": "relaxed structure and ground state", "method": {"name": "optB86b-vdW", "program": "VASP 6.6.1", "in_general": "The crystal is relaxed with density functional theory in VASP, a plane-wave PAW code, using optB86b-vdW, a nonlocal van der Waals functional, with spin. DFT starts from a learned potential's guess (PET-MAD or PET-OMat) where that lies near the starting structure, and from the starting structure too where the guess goes far. A few collinear magnetic orders are tried wherever a moment survives, and the relaxation keeps the starting symmetry unless such an order lowers it. All this is at 0 K, for perfectly ordered crystals, without zero-point energy, spin–orbit coupling or a Hubbard U. VASP gives the energies, forces and stresses, and our own optimiser moves the atoms and the cell, with the stress corrected for the finite cutoff.", "caveats": ["This functional's exchange is a GGA's, which makes a magnetic insulator's gap far too narrow, or closes it. In our test rev-vdW-DF2 gave NiCl₂ 1.0 eV, where HSE06 gave 4.2."]}, "notes": ["This functional's exchange is a GGA's, which makes a magnetic insulator's gap far too narrow, or closes it. In our test rev-vdW-DF2 gave NiCl₂ 1.0 eV, where HSE06 gave 4.2."], "values": {"volume_Å3_per_atom": 13.12, "density_g_per_cm3": 3.92, "formation_energy_eV_per_atom": -2.437, "band_gap_eV": 2.24, "least_direct_gap_eV": 2.3, "magnetic_order": "antiferromagnetic", "net_spin_moment_μB_per_formula_unit": 0.0, "largest_atomic_spin_moment_μB": 4.14}, "structure": {"cell": {"a": 4.88, "c": 3.306}, "sites": [["Mn", "2a", 0, 0, 0], ["F", "4f", 0.3033, 0.3033, 0]], "relaxed_in": "optB86b-vdW", "starting_structure": "a measured one from the Crystallography Open Database", "before_relaxation": {"space_group": "P4_2/mnm", "cell": {"a": 4.874, "c": 3.311}, "sites": [["Mn", "2a", 0, 0, 0], ["F", "4f", 0.3053, 0.3053, 0]]}}, "measured": ["Measured at an unlisted temperature: a = 4.874 Å and c = 3.311 Å (Baur and Khan, Acta Crystallographica B, 1971; COD 9007535). The relaxed volume is 0.1% larger. In the measured cell, the relaxed fractional coordinates put every atom within 0.02 Å of its measured place."], "notes_on_the_results": {"notes": ["Relaxed MnF₂: space group P4_2/mnm, 6 atoms in the primitive cell, 13.12 Å³ per atom, 3.92 g/cm³", "Neighbours: Mn has 6 F (2 at 2.09 and 4 at 2.14 Å) [MnF₆ octahedron, angles 79 to 101°]. F has 3 Mn (1 at 2.09 and 2 at 2.14 Å). The shortest Mn–Mn distance is 3.31 Å.", "Formation energy: −2.437 eV per atom, from antiferromagnetic γ-Mn (space group I4/mmm, not its usual form) and F₂ molecules.", "Magnetism: antiferromagnetic, with no net moment. Spins are parallel out to 3.31 Å, and opposed in all of the Mn–Mn pairs at 3.83 Å and in none at 4.88 Å. The spins form alternating (100) layers, 2.4 Å apart. The moments within atomic spheres, whose radii are about 0.4 of each atom's shortest bond and so grow with it, are Mn ±4.14 μB.", "This is the lowest state found from nine collinear starts. On the structure relaxed from parallel spins, rougher runs with fewer k-points give the states these energies in meV per Mn, by the share of Mn–Mn pairs that are opposed: this order (none at 3.32 Å, all at 3.84 Å and none at 4.89 Å), −54; half at 3.32 Å, 3/4 at 3.84 Å and none at 4.89 Å, −40; all at 3.32 Å, half at 3.84 Å and all at 4.89 Å, −33; all at 3.32 Å, half at 3.84 Å and half at 4.89 Å, −33; parallel, 0. With each relaxed and with the full k-points, this state lies 56 meV per Mn below parallel spins. The list leaves out further states, from −33 up.", "Band gap (optB86b-vdW): 2.24 eV, indirect, from a point near k = (0.3, 0.3, 0.5) to Γ. The least direct gap is 2.30 eV, at Γ. Here k is in the reciprocal axes of the conventional cell."]}, "run_times": {"this_calculation": ["VASP, optB86b-vdW single point, 12 runs (spin-polarised): from 21 s to 2.4 min (both of those: 6 atoms, 54 k-points, light settings) on 16 vCPUs, summing to 12 min.", "VASP, optB86b-vdW single point, 2 runs (24 atoms, 18 k-points, spin-polarised, light settings): 1.9 to 2.0 min each on 32 vCPUs (AMD EPYC).", "The learned potential PET-OMat, finite-difference Hessian to precondition DFT's relaxation, 2 runs (6 atoms): 6 to 10 s each on 4 vCPUs.", "VASP, optB86b-vdW relaxation, 2 runs (6 atoms, 54 k-points, spin-polarised, 3 steps): 65 to 89 s each on 16 vCPUs (AMD EPYC).", "VASP, optB86b-vdW single point with band energies (6 atoms, 250 k-points, bands at 194 k-points, spin-polarised): 1.8 min on 16 vCPUs (AMD EPYC).", "Together these used 6.5 vCPU-hours."]}}